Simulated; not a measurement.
{"property": "core-level binding energies and their shifts (XPS)", "surface": "amorphous Si₃N₄ with 4.3 NH₂ and 4.3 NH per nm²", "species": "HNMe2 (dimethylamine), adsorbed whole. Its N is bonded to 1 Si of the surface. It donates 1 hydrogen bond.", "structure_from": "r²SCAN+rVV10 in our DFT code relaxed it, after a search with a learned potential. It's the lowest structure found in which the adsorbate stays whole, and its reactions, which may lead lower, weren't searched for. In that functional it lies at -0.81 eV from the clean slab and the free adsorbate.", "series": ["Core levels after adsorption of ammonia and the methylamines on amorphous Si₃N₄ with 4.3 NH₂ and 4.3 NH per nm², changing the number of methyl groups", "Core levels after adsorption of HNMe2 on NHx-ended silicon nitride, changing its form and face"], "slab": "The slab was cut from a glass that learned NEP potentials quenched from the melt, and that r²SCAN+rVV10 relaxed to zero stress. Its lower part is held, and the cut bonds there are capped with H. The learned PET-MAD-S 1.6 annealed both the glass and the slab's top, and r²SCAN+rVV10 then chose among several forms. Here its cell has 31 Si, 47 N, 35 H and 2 C in all, on 1.16 nm², which makes 0.86 of the added species per nm². This is one patch of 1.2 nm² of one glass, whose sites differ from each other and from other patches'. Its top has tetrahedra that share an edge, which may be unusually reactive. The clean face is metastable, as a rearranged form of a slab of 105 atoms lies about 2.9 eV lower in r²SCAN+rVV10.", "definition": "A binding energy is the energy that takes one electron out of that atom's core shell, with the other electrons relaxed and the nuclei held, as in the main line of an X-ray photoelectron spectrum (XPS). It counts from the clean face's vacuum level, with the substrate's own lines held where they are on the clean face, as spectra are aligned in practice. A measured spectrum counts from the sample's Fermi level, and so lies several eV lower, so it's the distances between the lines here, the substrate's included, that compare with one. A shift is this line less the other, so that a positive one is a higher binding energy. Its initial-state part is the change in the depth of the shell's Kohn–Sham level without a hole, and its final-state part is the rest, which is negative where the hole is better screened. Satellites, multiplets and vibrations are left out.", "method": "Plane-wave PAW DFT in VASP 6.6.1, in r²SCAN, HSE06 and PBEsol, all on that one structure, with a cutoff of 450 eV, real-space projectors, Gaussian smearing of 0.05 eV, the Γ point, and the Coulomb kernel cut off across the vacuum. The PAW files are Si_GW, N_GW, H and C. Each energy is the difference of two self-consistent total energies, with and without the hole (ΔSCF). The hole is spherical and has no spin, and the rest of the core is frozen. The runs have no spin. The electron leaves the slab. Our own classical correction turns the thin slab, with a hole in every cell, into a thick solid with one hole. It treats the hole as a charge in a layered dielectric (after Komsa and Pasquarello, Phys. Rev. Lett. 110, 095505, 2013), whose permittivity is the slab's own answer to a field in r²SCAN. With a hole the bands' fillings are held, with few or no empty bands, so VASP's warnings of too few bands and of their order are expected. The energy is minimised until a step gains under 3 meV, or for at most 16 steps (twice, if those still gain over 30), in PBEsol from the ground state's orbitals, and then in each other functional from the last one's. That aims at the state which grows out of the ground state, though where the hole pulls an empty level down, electrons can drift into it. Charges are Bader's, from critic2, and count the hole's own. They're only a rough guide to a shift, since a hole makes its atom's basin swell, and the border between two atoms of one element moves easily. So a species' gain of Bader electrons overstates what the hole draws from the slab, most of all where its atom is bonded to the surface. A bond here is a distance within about 0.4 Å of the sum of two covalent radii.", "scale": "The calculation gives only differences, so each functional is made to match one measured line of each element, which no shift depends on: N 1s at 405.52 eV in NH3 gas (as given by Jana and Herbert, 2023); C 1s at 290.84 eV in CH4 gas (as given by Wang and Chong, 2025); Si 2p3/2 at 107.1 eV in SiH4 gas (our estimate from the 107.3 eV that Ozaki et al., 2016 give for Si 2p, which we take for the doublet's centre).", "known_errors": "Our lab check was on OH, water and small molecules on oxides, half of them on TiO₂. r²SCAN missed 14 measured shifts between two lines of one element in one sample by 0.30 eV on average, or 11% of their mean size (HSE06 by 0.31 eV and PBEsol by 0.29 eV), and by 1.1 at most, and had the right sign in 14 of the 14 of 0.2 eV or more. It missed 4 distances between lines of unlike elements by 0.34 eV on average, or 0.16% (HSE06 by 0.26 eV and PBEsol by 0.53 eV), and by 0.5 at most. That met our own marks. It had no case like this one, with such a species on this sort of substrate, so these values' errors may be larger. On the molecules by which we chose the PAW files, r²SCAN's shifts differed on average from those of all-electron PySCF, whose whole core relaxes, by 0.04 eV for N (1%; 8 molecules; 0.02 eV in the final-state part alone), 0.05 eV for C (1%; 10 molecules; 0.03 eV in the final-state part alone) and 0.18 eV for Si (7%; 6 molecules; 0.11 eV in the final-state part alone). In tests on a few insulators and semiconductors, a line moved by 0.03 eV on average and 0.16 at most with the holes twice as far apart, at the same coverage (21 holes, in PBEsol); by 0.03 eV on average and 0.10 at most with a thicker slab (9 holes, in PBEsol); by 0.01 eV on average and 0.08 at most with a finer k-mesh (15 holes, in PBEsol); by 0.03 eV on average and 0.13 at most with a cutoff of 600 eV and exact projectors (9 holes, in r²SCAN). Between our thin slabs of one compound, the distance of the substrate's own lines from each other varies by up to about 0.4 eV (0.7 in SrTiO₃). No shift of a surface species from a free molecule was checked against measurements, and such a one also has the error of the face's vacuum level. The lines are for this coverage, and include the field of the species in the other cells. In three PBEsol tests outside metals, a quarter of the coverage moved a line by 0.14 to 0.37 eV, or 14 to 27% of the species' change to the vacuum level. A line also depends on its structure: bonds 0.02 Å shorter moved one molecule's Hf 4f by 0.22 eV.", "substrate": {"about": "Its own lines are of a hole on one atom near the clean slab's middle, which is only 5 Å under its outermost atoms, moved by their initial-state shifts to the mean of that element's atoms there.", "binding_energy_eV": {"Si 2p3/2": {"r²SCAN": 105.23, "HSE06": 105.27, "PBEsol": 105.11}, "N 1s": {"r²SCAN": 401.02, "HSE06": 401.07, "PBEsol": 401.17}}, "standard_deviation_of_those_atoms'_levels_in_r²SCAN_eV": {"Si": 0.29, "N": 0.36}, "electronic_permittivity_in_the_slab's_middle_in_r²SCAN": 4.1, "change_of_the_vacuum_level_from_the_clean_face's_in_r²SCAN_eV": -0.31}, "lines": [{"line": "N 1s", "atom": "N1", "which_is": "N in HNMe2, bonded to H and 2 C, and to Si of the surface", "atoms_like_it_with_itself": 1, "bond_lengths_ang": {"H": [1.03], "C": [1.47, 1.47], "surface Si": [2.12]}, "hydrogen_bonds": ["donated to N, 1.99 Å from the H"], "height_over_the_clean_face's_outermost_heavy_atom_ang": 0.0, "binding_energy_eV": {"r²SCAN": 404.08, "HSE06": 404.13, "PBEsol": 404.14}, "shifts": [{"from": "the substrate's own line", "eV": {"r²SCAN": 3.06, "HSE06": 3.05, "PBEsol": 2.97}, "initial-state_part_in_r²SCAN_eV": 2.46, "final-state_part_in_r²SCAN_eV": 0.6}, {"from": "free HNMe2's N bonded to H and 2 C", "eV": {"r²SCAN": -0.78, "HSE06": -0.75, "PBEsol": -0.83}, "initial-state_part_in_r²SCAN_eV": 1.07, "final-state_part_in_r²SCAN_eV": -1.85}], "in_r²SCAN": {"bader_charge_without_and_with_the_hole_e": [-1.26, -1.28], "species'_gain_of_bader_electrons_with_the_hole": 0.19, "correction_for_the_hole's_images_already_included_eV": 2.54}}, {"line": "C 1s", "atom": "C2", "which_is": "C in HNMe2, bonded to 3 H and N", "atoms_like_it_with_itself": 2, "bond_lengths_ang": {"H": [1.09, 1.09, 1.1], "N": [1.47]}, "height_over_the_clean_face's_outermost_heavy_atom_ang": 0.3, "binding_energy_eV": {"r²SCAN": 290.06, "HSE06": 290.08, "PBEsol": 289.99}, "shifts": [{"from": "free HNMe2's C bonded to 3 H and N", "eV": {"r²SCAN": -1.34, "HSE06": -1.33, "PBEsol": -1.42}, "initial-state_part_in_r²SCAN_eV": 0.09, "final-state_part_in_r²SCAN_eV": -1.43}], "in_r²SCAN": {"bader_charge_without_and_with_the_hole_e": [0.3, -0.77], "species'_gain_of_bader_electrons_with_the_hole": 0.14, "range_of_the_like_atoms'_initial-state_shifts_from_this_one_eV": [0.0, 0.22], "correction_for_the_hole's_images_already_included_eV": 2.59}}, {"line": "Si 2p3/2", "atom": "Si3", "which_is": "surface Si bonded to 4 N, and to N of the species", "atoms_like_it_with_itself": 1, "bond_lengths_ang": {"N": [1.75, 1.78, 1.82, 1.86], "species N": [2.12]}, "height_over_the_clean_face's_outermost_heavy_atom_ang": -1.7, "binding_energy_eV": {"r²SCAN": 105.4, "HSE06": 105.46, "PBEsol": 105.28}, "shifts": [{"from": "the substrate's own line", "eV": {"r²SCAN": 0.17, "HSE06": 0.19, "PBEsol": 0.17}, "initial-state_part_in_r²SCAN_eV": 0.22, "final-state_part_in_r²SCAN_eV": -0.05}], "in_r²SCAN": {"bader_charge_without_and_with_the_hole_e": [3.04, 2.83], "correction_for_the_hole's_images_already_included_eV": 2.29}}], "agreement_of_the_functionals": {"shifts_whose_sign_they_agree_on": 4, "shifts_whose_sign_they_disagree_on": 0, "their_mean_span": "0.07 eV, or 5% of the shifts' mean size"}, "clean_face's_top_atoms'_binding_energies_in_r²SCAN_eV": ["N bonded to 2 H and Si, 1.0 Å deep: 402.50", "Si bonded to 4 N, 2.6 Å deep: 105.38", "N bonded to H and 2 Si, 2.2 Å deep: 401.38", "N bonded to 3 Si, 3.2 Å deep: 400.43", "N bonded to 3 Si, 3.0 Å deep: 401.13"], "structure": {"about": "In Å, with z along the outward normal. The atoms with lines are numbered, and the rest of the species and the slab's nearest atoms follow.", "cell_ang": [[10.728, 0.0, 0.0], [0.593, 10.854, 0.0], [0.0, 0.0, 21.0]], "atoms": ["N1 0.00 0.00 0.00", "C2 0.06 -1.43 0.34", "Si3 -1.16 0.56 -1.68", "C -0.25 0.81 1.20", "H 0.18 -2.02 -0.56", "H 0.88 -1.63 1.04", "H -0.88 -1.72 0.82", "H 0.90 0.26 -0.41", "H -0.16 1.86 0.94", "H 0.46 0.56 1.99", "H -1.26 0.61 1.56", "N -2.61 0.04 -0.85", "N -0.45 2.18 -1.48", "N -0.27 -0.69 -2.66", "N -2.34 0.98 -3.05", "N 1.87 0.61 -2.11", "H -2.60 -0.65 -0.11", "H 3.02 -0.55 -0.52", "H -1.26 3.98 0.69", "H -1.73 7.99 -0.74", "Si -3.43 -0.13 -2.37", "H 2.83 0.93 -2.03", "N -1.26 7.10 -0.85", "Si 0.93 2.02 -2.55", "N 0.03 1.88 -4.01", "Si -1.35 -1.60 -3.69", "Si 1.42 -0.75 -3.18", "N -2.01 4.04 0.01", "Si -1.52 3.57 -1.59", "H -1.53 6.46 -0.12", "N -2.94 -1.65 -3.05", "H -2.79 3.50 0.37", "N 3.63 -1.30 -0.81", "Si -2.92 2.37 -3.87", "N 1.65 -2.42 -3.59"]}, "run_times": ["the ground state of a slab in VASP, in PBEsol and then r²SCAN and then HSE06, with its answer to a field (115 atoms): 558 s on 16 vCPUs (AMD EPYC).", "a core hole of a slab in VASP, in PBEsol and then r²SCAN and then HSE06, 3 runs (115 atoms): 333 to 428 s each on 16 vCPUs (AMD EPYC, Intel Xeon)."]}